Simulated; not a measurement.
{"formula": "GaTaO4", "space_group": "P2/c", "property": "point defect", "of": {"defect": "interstitial H"}, "method": {"name": "DD-RSH-CAM supercell at one k-point, with the atoms relaxed from where r²SCAN left them after a search in PBEsol, and corrected for its size, with r²SCAN's changes of energy in a larger supercell of 192 atoms", "program": "VASP 6.6.1, with our DFT code for the band gap and the permittivities, and pydefect 0.10.1 for the correction", "known_error": "This sort of defect wasn't checked systematically, but donors' levels deeper than 0.1 eV were 0.4 eV from measured ones on average, and anion vacancies' 0.2 eV; those tests had no larger supercell and no relaxation in the hybrid."}, "notes": ["Charges from +1 to −1 were calculated, in a supercell of 96 atoms whose images lie 10.7 Å apart. There, at one mean-value k-point, away from Γ, VASP relaxed 17 defect structures with PBEsol, and then, with r²SCAN, the best at each charge that the defect held. A relaxation stops, often at its first step in the second functional, once it is predicted to gain under 4 meV more in the first or 8 meV in the second, and that gain is counted. One that runs out of steps may have up to 50 meV left. The size correction (after Kumagai and Oba) uses a static permittivity of 19 to 26 by axis.", "Only its likeliest places were calculated, so a lower one may have been missed. Only the nearest neighbours are listed, so longer bonds may be left out.", "The remaining notes are on the crystal's structure and ground state.", "In a wide-gap oxide of Ti, V, Nb, Ta, Mo or W, the gap in r²SCAN is typically 0 to 15% below the measured edge of absorption, by our tests."], "caution": "Some of these results are doubtful; see the notes after them.", "values": {"host_band_gap_eV": 6.35, "stable_charges": [1, 0, -1], "further_charges_may_be_stable": true, "transition_levels": [{"charges": "+1/0", "above_valence_band_eV": 5.55, "below_conduction_band_eV": 0.81}, {"charges": "0/-1", "above_valence_band_eV": 5.95, "below_conduction_band_eV": 0.4}], "capture_of_a_carrier": {"charge_before": 0, "captures": "hole", "zero_phonon_line_eV": 5.55, "relaxation_energy_eV": 1.25, "mean_phonon_energy_meV": 76, "huang_rhys_factor": 16.3, "classical_barrier_to_nonradiative_capture_eV": 3.71, "emission_peak_if_radiative_eV": 4.3, "emission_width_at_300_K_eV": 0.76}}, "structure": {"cell": {"a": 4.595, "b": 5.574, "c": 4.966, "beta": 90.53}, "sites": [["Ga", "2e", 0, 0.1617, 0.25], ["Ta", "2f", 0.5, 0.6797, 0.25], ["O", "4g", 0.229, 0.1139, 0.9206], ["O", "4g", 0.2718, 0.386, 0.4194]], "relaxed_in": "r²SCAN", "starting_structure": "a calculated one from the Materials Cloud three-dimensional crystals database, as copied in the data set Massive Atomic Diversity"}, "ground_state": {"method": "r²SCAN", "program": "our DFT code", "energy_above_hull_meV_per_atom": 0, "magnetic_order": "none"}, "notes_on_the_results": {"notes": ["VASP then relaxed the perfect cell and four of the defect's structures in DD-RSH-CAM, on the same lattice. The perfect cell's atoms moved by up to 0.02 Å, which gained 0.19 eV, and the defect's structures were given the same moves beforehand. The valence-band top is the perfect cell's highest level, moved by r²SCAN's step from its k-point to the true top. The gap of 6.35 eV is DD-RSH-CAM's by our DFT code on r²SCAN's structure, plus the 0.09 eV by which relaxing widened it at the cell's k-point. These values leave out spin–orbit coupling, which hardly changes the ground state's gap. DD-RSH-CAM's share of exact exchange falls from 100% at short range to 22% at long range, which is the inverse of the crystal's electronic permittivity, and is half way between at 0.3 Å. Where a band edge is made of d levels whose shell isn't full, DD-RSH-CAM's gap can be far too wide: by 1 to 3 eV in the monoxides from MnO to NiO (Liu et al., 2020, J. Phys.: Condens. Matter 32, 015502). In our tests it is 0.7 eV too wide in TiO₂, whose shell is empty, and in LiCoO₂, whose cobalt has no moment, it is 6.5 eV where HSE06 gives 4.2.", "With r²SCAN, VASP also relaxed the states that are stable or nearly so in a larger supercell, of 192 atoms whose images lie 13.5 Å apart, and corrected them likewise. That changed their energies by 0.00 eV at +1, +0.01 eV at 0 and 0.00 eV at −1. DD-RSH-CAM wasn't run in that cell, and its energies at those charges are given the same changes.", "As the Fermi level rises through the gap, the defect's charge goes from +1 to 0, then −1. (+1/0) lies 5.55 eV above the valence-band top and 0.81 eV below the conduction-band bottom. (0/−1) lies 5.95 eV above the valence-band top and 0.40 eV below the conduction-band bottom.", "Counting from the valence-band top, the study from r²SCAN's energies, in HSE06's gap of 5.1 eV, has (+1/0) at 4.52 eV. That puts (+1/0) 0.62 eV below HSE06's conduction-band bottom. That study's energy at a charge of 0 isn't plain r²SCAN's, whose self-interaction tends to spread a carrier. The trapped electron's energy is taken from its orbital, as calculated in the same structure without that carrier.", "At a charge of +1, it has 1 O at 1.00 Å. At a charge of 0, with one unpaired electron and 80% of the atoms' spin on two Ta, it has 1 O at 0.99 Å. At a charge of −1, it has 1 Ta at 1.66 Å and 1 O at 2.00 Å.", "The defect's own relaxation in DD-RSH-CAM gained 0.05 eV at +1, 0.04 eV at 0 and 0.03 eV at −1. With self-interaction taken out, the study in r²SCAN traps an electron 0.62 eV from the conduction-band bottom, at a charge of 0. Methods can differ by half an eV or more on such a carrier, even on one structure.", "From H₂ gas at 1000 K and 1 bar, whatever else that would form, H⁺ costs −3.51 eV with the Fermi level at the valence-band top.", "At a charge of 0 the defect can capture a hole from the valence-band top, which frees 5.55 eV. The atoms then move, by 2.9 amu^½ Å in mass-weighted distance, and give 1.25 eV to phonons, so the emission peaks at 4.30 eV. Of that relaxation, 0.29 eV is the correction for the cell's size, mostly for the ions' polarisation beyond it. The motion and its forces are only those within the cell. By the forces that set off that motion, the phonons' mean energy is 76 meV, and so the Huang–Rhys factor is 16. That makes the band 0.73 eV wide at half its height in the cold, and 0.76 eV at 300 K. The two states' parabolas cross 3.7 eV up, which is the classical barrier to capture without light. Any error in DD-RSH-CAM's gap passes into these energies. Stiff modes rule the phonons' mean energy, so the Huang–Rhys factor is a lower bound. This hybrid's light wasn't checked against measurement.", "No starting structure put a second electron into the first one's distortion, so a state with two may lie lower than any here, which would deepen its level or add one.", "In the study in r²SCAN, the last electron at a charge of −1 is bound hardly more deeply, if at all, than one that traps itself in the perfect crystal, which gains 0.27 eV with its self-interaction avoided. So it may belong or pass to the host, and that charge may not be stable."]}, "run_times": {"this_property": ["Our DFT code, r²SCAN DFPT permittivity and Born charges with their ground state (12 atoms, 72 k-points, further k-points of its own for the field's response): 9 s on 16 vCPUs (AMD EPYC).", "Our DFT code, RPA@r²SCAN dielectric matrix at one q-point with its ground state (12 atoms, 4 k-points, 1,142 empty bands, 150 eV screening cutoff): 16 s on 16 vCPUs (AMD EPYC).", "Our DFT code, DD-RSH-CAM single point (12 atoms, 48 k-points): 25 s on 16 vCPUs (AMD EPYC).", "Our DFT code, DD-RSH-CAM's screened stand-in single point with band energies (12 atoms, 48 k-points, bands at 11 k-points): 72 s on 16 vCPUs (AMD EPYC).", "Our DFT code, r²SCAN single point (12 atoms, 72 k-points): 7 s on 4 vCPUs (Intel Xeon 6975P-C).", "Our DFT code, HSE06 single point with band energies (12 atoms, 48 k-points, bands at 11 k-points): 92 s on 16 vCPUs (AMD EPYC).", "Our DFT code, r²SCAN single point with band energies (12 atoms, 160 k-points, bands at 4 k-points): 10 s on 4 vCPUs (AMD EPYC).", "Our DFT code, r²SCAN DFPT Γ-point phonons, permittivity and Born charges with their ground state (12 atoms, 72 k-points, further k-points of its own for the field's response): 22 s on 16 vCPUs (AMD EPYC).", "pydefect, finite-size charge corrections, 32 runs: 2 to 4 s each on 4 vCPUs, summing to 85 s.", "Its runs, timed or not, include those on the perfect crystal, and the semilocal search for the defect's structures."]}}